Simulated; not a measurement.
{"formula": "KH3Se2O6", "space_group": "Pbcn", "property": "relaxed structure and ground state", "method": {"name": "r²SCAN+D3", "program": "dft", "in_general": "The crystal is relaxed with density functional theory in a plane-wave PAW code, using r²SCAN+D3, with spin. That is r²SCAN, a meta-GGA functional, with the D3(BJ) correction for dispersion forces. DFT starts from a learned potential's guess (PET-MAD or PET-OMat) where that lies near the starting structure, and from the starting structure too where the guess goes far. A few collinear magnetic orders are tried wherever a moment survives, and the relaxation keeps the starting symmetry unless such an order lowers it. All this is at 0 K, for perfectly ordered crystals, without zero-point energy, spin–orbit coupling or a Hubbard U. D3 adds an attraction between pairs of atoms, whose strength goes by their elements and their numbers of neighbours. It is used with Becke–Johnson damping and without its three-body term. D4 has one, but its pair terms differ too, since they depend on charges and have other fitted numbers. In the binding between layers, chains or molecules, that difference outweighed the triples in about half of 38 crystals that we compared. For some elements the pairs' strength can change abruptly with the number of neighbours, which put steps of up to 75 meV per atom in the energies of their measured crystals as we scaled the cells. Such steps turned up with Cr, Mn, Fe, Co, Ni, Ge, Mo, Tc, Ru, Pd, In, Sn, W, Re, Tl and Pb, though seldom with some of them.", "caveats": ["In the real crystal, the H of each of the shortest hydrogen bonds lies in one of two places at random. Here it lies midway between them."]}, "values": {"volume_Å3_per_atom": 12.75, "density_g_per_cm3": 3.21, "formation_energy_eV_per_atom": -1.122, "band_gap_eV": 5.09, "least_direct_gap_eV": 5.09, "magnetic_order": "none"}, "structure": {"cell": {"a": 15.959, "b": 6.115, "c": 6.271}, "sites": [["K", "4c", 0, 0.1828, 0.25], ["H", "4c", 0, 0.6203, 0.25], ["H", "8d", 0.1744, 0.0651, 0.5358], ["Se", "8d", 0.1502, 0.3187, 0.797], ["O", "8d", 0.0638, 0.3894, 0.6458], ["O", "8d", 0.1119, 0.1088, 0.9351], ["O", "8d", 0.2094, 0.1878, 0.5974]], "relaxed_in": "r²SCAN+D3", "starting_structure": "a calculated one from the Materials Project", "before_relaxation": {"space_group": "Pbcn", "cell": {"a": 16.252, "b": 6.403, "c": 6.478}, "sites": [["K", "4c", 0, 0.1886, 0.25], ["H", "4c", 0, 0.6233, 0.25], ["H", "8d", 0.172, 0.0585, 0.531], ["Se", "8d", 0.1502, 0.308, 0.7908], ["O", "8d", 0.0634, 0.3866, 0.6491], ["O", "8d", 0.1112, 0.1091, 0.9328], ["O", "8d", 0.2069, 0.1785, 0.5914]]}}, "notes_on_the_results": {"notes": ["Relaxed KH₃Se₂O₆: space group Pbcn, 48 atoms in the primitive cell, 12.75 Å³ per atom, 3.21 g/cm³", "Neighbours: K has 8 O at 2.70 to 2.97 Å. H1 has 2 O at 1.21 Å (174° apart). H2 has 1 O at 1.01 Å, and faces 1 O at 1.59 Å (O–H···O 174°). Se has 3 O (1 at 1.66, 1 at 1.73 and 1 at 1.76 Å) [SeO₃ trigonal pyramid]. O1 has 1 H at 1.21 Å, 1 Se at 1.73 Å and 2 K at 2.88 and 2.97 Å. O2 has 1 H at 1.59 Å on another atom, 1 Se at 1.66 Å and 2 K at 2.70 and 2.78 Å. O3 has 1 H at 1.01 Å and 1 Se at 1.76 Å. The shortest K–K distance is 3.85 Å.", "The strongest bonds, judged by their lengths, form layers, and the shortest contact between those is Se–O at 2.93 Å.", "Formation energy: −1.122 eV per atom, from bcc K (space group Im-3m), H₂ molecules, trigonal Se (space group P3_121) and O₂ molecules.", "Magnetism: no moments survive from a start with parallel spins.", "Band gap (r²SCAN+D3): 5.09 eV, direct, at Γ."]}, "run_times": {"this_calculation": ["The learned potential PET-MAD, first guess at the structure, which DFT may not use (48 atoms): 16 s on 4 vCPUs (AMD EPYC).", "r²SCAN+D3 single point (48 atoms, 18 k-points, spin-polarised): 10 s on 16 vCPUs (AMD EPYC).", "r²SCAN+D3 relaxation, 2 runs (48 atoms): 18 s (18 k-points, 11 steps) and 20 s (60 k-points, 2 steps) on 16 vCPUs.", "r²SCAN+D3 single point with band energies, 2 runs (48 atoms, 18 k-points): 14 s (bands at 4 k-points) and 27 s (bands at 48 k-points) on 16 vCPUs.", "s-dftd3, D3 dispersion energies at several volumes (48 atoms): 2 s on 4 vCPUs (AMD EPYC).", "Together these used 25 vCPU-minutes."]}}